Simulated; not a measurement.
{"formula": "As2Te3", "space_group": "C2/m", "property": "a dopant's or impurity's charge states, levels and formation energy", "of": {"defect": "interstitial Ru"}, "series": ["Guests between the atoms in As2Te3 (C2/m)", "Ru between the atoms in different crystals"], "results": {"r²SCAN+rVV10": {"method": {"name": "r²SCAN+rVV10 supercell at one k-point, searched from several starting structures in PBEsol, corrected for its size, and set against HSE06's band edges, with the energies of the states that are stable or nearly so from a larger supercell of 100 atoms at four k-points", "program": "VASP 6.6.1 for the supercells and the alignment of the band edges, and our DFT code for the host's permittivities, gap in HSE06 and competing phases, with our own scripts for the search, the relaxations and the size correction", "known_error": "As it's run here, against 10 measured levels of interstitials (all in Si or Ge), this method was 0.08 eV off on average, or 7% of the gap (18% at worst), where guessing mid-gap is 27% off. Any that it didn't find in the gap (2) count as at its edge. That passed our mark. As it's run here, against 33 measured levels of 4d and 5d metals on a site (21 in Si or Ge), this method was 0.18 eV off on average, or 14% of the gap (35% at worst), and mostly too high, where guessing mid-gap is 26% off. Any that it didn't find in the gap (5) count as at its edge. That passed our mark. For impurities of all sorts it missed our pass mark in Ge, since it lacked over a fifth of the levels and it often mistook the change from one guest to another: 29 levels were 24% of the gap off on average, and mostly too high. The tests of the method as it's run here weren't blind: the calculation, and our rules for which values count, were refined after results on those cases had been seen, though nothing was fitted to them. Formation energies were checked only for 8 interstitial 3d metals in Si, and were 0.43 eV (16%) from measured ones on average, and mostly too low.", "formation_energies": "They are VASP's, all shifted by under 0.01 eV, which is our DFT code's difference from it on single points at a charge of +2, each with its own elements. That is because VASP's PAW files here are lighter."}, "values": {"host_band_gap_in_HSE06_eV": 0.76, "stable_charges": [2, 0], "further_charges_may_be_stable": true, "transition_levels": [{"charges": "+2/0", "above_valence_band_eV": 0.39, "below_conduction_band_eV": 0.37}], "formation_energy_with_fermi_level_at_valence_band_top_eV": {"+4": 1.81, "+2": 1.38, "+1": 1.92, "0": 2.17}, "formation_energy_with_fermi_level_in_mid_gap_eV": 2.14, "growth_for_these_energies": {"favours_the_defect": "most", "chemical_potentials_from_elements_at_0_K_eV": {"Ru": -1.46}, "in_equilibrium_with": ["elemental Te", "solid RuAsTe from the Materials Project"]}, "capture_of_a_carrier": {"check_of_the_relaxation_energy": {"method": "r²SCAN+rVV10 in VASP, on its own structures, corrected for each cell's size", "in_the_first_supercell_at_one_k_point_eV": 0.15, "in_100_atoms_with_four_k_points_eV": 0.08, "note": "If the defect's level is nearly degenerate, those four can hide a real Jahn–Teller distortion, and that cell's value may itself be too low."}, "doubt": "In r²SCAN+rVV10 a larger supercell with four k-points makes the relaxation energy 47% lower. If the defect's level is nearly degenerate, those four can hide a real Jahn–Teller distortion, and that cell's value may itself be too low. Neither cell's value is known to be right. This capture's own is the first cell's, so it and the distance, Huang–Rhys factor, barrier and emission that go with it can't be trusted. The zero-phonon line doesn't depend on it.", "charge_before": 1, "captures": "electron", "zero_phonon_line_eV": 0.51, "relaxation_energy_eV": 0.15, "mean_phonon_energy_meV": null, "huang_rhys_factor": null, "classical_barrier_to_nonradiative_capture_eV": null, "emission_peak_if_radiative_eV": null, "emission_width_at_300_K_eV": null}}, "bader_charges": {"method": "Bader's partition of r²SCAN+rVV10's density in our DFT code, on VASP's structures and spins, in units of e. They are usually much smaller than formal charges.", "by_the_cell's_charge": {"+2": {"guest": 0.02, "nearest_neighbours": [{"element": "As", "count": 1, "mean_charge": 0.09, "in_the_perfect_crystal": 0.08}, {"element": "Te", "count": 5, "mean_charge": -0.04, "in_the_perfect_crystal": -0.09}]}, "0": {"guest": -0.03, "nearest_neighbours": [{"element": "As", "count": 3, "mean_charge": 0.06}, {"element": "Te", "count": 4, "mean_charge": -0.1, "in_the_perfect_crystal": -0.1}]}, "−2": {"guest": -0.09, "nearest_neighbours": [{"element": "As", "count": 3, "mean_charge": 0.1, "in_the_perfect_crystal": 0.18}, {"element": "Te", "count": 4, "in_the_perfect_crystal": -0.09}]}}}, "second_code": {"method": "Our DFT code repeated the stable states in r²SCAN+rVV10 as single points on VASP's structures and spins, with its own PAW files and its own energies of the elements. It then searched each for a lower electronic state, with the spin free and the atoms held. The structures, the band edges, any change in a larger supercell and any hydrogen-like estimate are taken from the first calculation, so those aren't checked.", "levels_above_valence_band": {"(+2/0)": {"VASP_eV": 0.39, "dft_eV": 0.39, "difference_as_percent_of_the_gap": -0.4}}, "formation_energy_from_the_elements_in_mid_gap": {"VASP_eV": 0.69, "dft_eV": 0.69, "difference_as_percent": 0.0}, "search_by_charge": {"+2": "It found no state more than 0.05 eV lower.", "0": "It found no state more than 0.05 eV lower.", "−2": "It found no state more than 0.05 eV lower."}}}, "HSE06": {"method": {"name": "HSE06 supercell at one k-point, with the atoms relaxed from where r²SCAN+rVV10 left them after a search in PBEsol, and corrected for its size, with r²SCAN+rVV10's changes of energy in a larger supercell of 100 atoms at four k-points", "program": "Our DFT code, after the semilocal runs in VASP 6.6.1, with our own scripts for the search, the relaxations and the size correction", "known_error": "As it's run here, against 9 measured levels of interstitials (all in Si or Ge), this method was 0.13 eV off on average, or 12% of the gap (28% at worst), where guessing mid-gap is 26% off. Any that it didn't find in the gap (2) count as at its edge. That missed our pass mark, since it lacked over a fifth of the levels. It gave no value for 1 more. As it's run here, against 33 measured levels of 4d and 5d metals on a site (21 in Si or Ge), this method was 0.12 eV off on average, or 10% of the gap (32% at worst), and mostly too high, where guessing mid-gap is 26% off. Any that it didn't find in the gap (6) count as at its edge. That passed our mark. For impurities of all sorts it missed our pass mark in Ge, since it lacked over a fifth of the levels and it often mistook the change from one guest to another: 30 levels were 24% of the gap off on average, and mostly too high. The tests of the method as it's run here weren't blind: the calculation, and our rules for which values count, were refined after results on those cases had been seen, though nothing was fitted to them."}, "values": {"host_band_gap_eV": 0.73, "stable_charges": [2, 0], "further_charges_may_be_stable": true, "transition_levels": [{"charges": "+2/0", "above_valence_band_eV": 0.41, "below_conduction_band_eV": 0.32}]}}, "DD-RSH-CAM": {"method": {"name": "DD-RSH-CAM supercell at one k-point, with the atoms relaxed from where r²SCAN+rVV10 left them after a search in PBEsol, and corrected for its size, with r²SCAN+rVV10's changes of energy in a larger supercell of 100 atoms at four k-points", "program": "Our DFT code, after the semilocal runs in VASP 6.6.1, with our own scripts for the search, the relaxations and the size correction", "known_error": "As it's run here, against 9 measured levels of interstitials (all in Si or Ge), this method was 0.23 eV off on average, or 20% of the gap (54% at worst), and mostly too high, where guessing mid-gap is 26% off. Any that it didn't find in the gap (2) count as at its edge. That missed our pass mark, since it lacked over a fifth of the levels. It gave no value for 1 more. As it's run here, against 31 measured levels of 4d and 5d metals on a site (21 in Si or Ge), this method was 0.17 eV off on average, or 13% of the gap (32% at worst), and mostly too high, where guessing mid-gap is 25% off. Any that it didn't find in the gap (6) count as at its edge. That passed our mark. It gave no value for 2 more. For impurities of all sorts it missed our pass mark in Ge, since it lacked over a fifth of the levels and it often mistook the change from one guest to another: 30 levels were 23% of the gap off on average, and mostly too high. The tests of the method as it's run here weren't blind: the calculation, and our rules for which values count, were refined after results on those cases had been seen, though nothing was fitted to them."}, "values": {"host_band_gap_eV": 0.6, "stable_charges": [2, 0], "further_charges_may_be_stable": true, "transition_levels": [{"charges": "+2/0", "below_conduction_band_eV": 0.26}]}}}, "formation_energy_from_the_elements_in_mid_gap": {"about": "The guest comes from its element at 0 K, and any atom that it replaces returns to its own, so no compound limits their chemical potentials. The Fermi level is in the middle of HSE06's gap, and each method has its own lowest charge there. The elements have r²SCAN's structures and magnetic orders in each method, but for weak moments and moves worth under 0.05 eV, and any change that r²SCAN found in a larger supercell is added in each. Unless it's noted otherwise, the r²SCAN and rev-vdW-DF2 values are VASP's, shifted by our DFT code's difference from it on single points in r²SCAN. The HSE06 value comes from the same code and supercells as its levels, with no dispersion forces. The rev-vdW-DF2 value comes from single points in VASP on r²SCAN's structures and spins, at each charge within 0.5 eV of the lowest in r²SCAN. HSE06's and rev-vdW-DF2's formation energies haven't been checked against measurements. HSE06's value rests on elemental Ru, and a hybrid is poorly suited to a metal with partly filled d bands.", "r²SCAN+rVV10": {"program": "VASP, shifted towards our DFT code", "charge": 2, "energy_eV": 0.69}, "HSE06": {"program": "our DFT code", "charge": 2, "energy_eV": 0.16, "by_charge_with_fermi_level_at_valence_band_top_eV": {"+2": -0.57}}, "rev-vdW-DF2": {"program": "VASP, shifted towards our DFT code", "charge": 2, "energy_eV": 0.75}}, "explaining_quantities": {"about": "These are for the first supercell, and the charges that came out stable, except those whose energy is only an estimate. Each functional relaxes from the last one's structure, and stops once it's predicted to gain under 8 meV more (16 in r²SCAN, after its first step), so distances may be a few hundredths of an Å off its own minimum, or still the last one's. One k-point can split bonds that should be equal, by as much as 6% for a soft centre in a narrow gap, and so a splitting of that size doesn't show a real distortion. A guest's move off its site may be false too. Orbitals are Kohn–Sham ones at the supercell's one k-point, which misses the band edges, and count from that functional's own valence-band top with no correction for the cell's charge, so they aren't transition levels. The nearest atoms needn't all be bonded.", "host_band_edges_on_r²SCAN+rVV10's_structure_with_the_mean_potentials_aligned": {"r²SCAN+rVV10": {"valence_band_top_eV": 0.0, "conduction_band_bottom_eV": 0.52}, "HSE06": {"valence_band_top_eV": -0.15, "conduction_band_bottom_eV": 0.61}}, "host_static_permittivity_in_r²SCAN_principal_values": [21.2, 119.8, 139.8], "r²SCAN+rVV10": {"moments_and_shares": "within VASP's atomic spheres", "by_charge": {"+2": {"nearest_atoms_Å": {"Te": [2.62, 2.62, 2.76, 2.76, 2.77]}, "largest_move_of_a_host_atom_Å": 0.46, "the_cell's_moment_μB": 0, "highest_filled_orbital": {"eV": -0.19, "percent_on_the_guest": 22}, "lowest_empty_orbital": {"eV": 0.63, "percent_on_the_guest": 9}}, "0": {"nearest_atoms_Å": {"As": [2.48, 2.53], "Te": [2.67, 2.68, 2.77, 2.78]}, "largest_move_of_a_host_atom_Å": 0.58, "the_cell's_moment_μB": 0, "highest_filled_orbital": {"eV": 0.04, "percent_on_the_guest": 21}, "lowest_empty_orbital": {"eV": 0.7, "percent_on_the_guest": 6}}, "-2": {"is_settled": false, "nearest_atoms_Å": {"As": [2.47, 2.48], "Te": [2.58, 2.83, 2.84, 2.85]}, "largest_move_of_a_host_atom_Å": 0.92, "the_cell's_moment_μB": 0, "highest_filled_orbital": {"eV": 0.12, "percent_on_the_guest": 14}, "lowest_empty_orbital": {"eV": 0.7, "percent_on_the_guest": 8}}}}, "HSE06": {"moments_and_shares": "Hirshfeld's and Voronoi's, in our DFT code", "by_charge": {"+2": {"nearest_atoms_Å": {"Te": [2.63, 2.63, 2.74, 2.75, 2.75]}, "largest_move_of_a_host_atom_Å": 0.49, "the_cell's_moment_μB": 0, "highest_filled_orbital": {"percent_on_the_guest": 7}, "lowest_empty_orbital": {"eV": 0.94, "percent_on_the_guest": 3}}, "0": {"nearest_atoms_Å": {"As": [2.48, 2.51], "Te": [2.66, 2.66, 2.74, 2.76]}, "largest_move_of_a_host_atom_Å": 0.68, "the_cell's_moment_μB": 0, "highest_filled_orbital": {"eV": 0.0, "percent_on_the_guest": 10}, "lowest_empty_orbital": {"eV": 1.04, "percent_on_the_guest": 3}}}}, "DD-RSH-CAM": {"moments_and_shares": "Hirshfeld's and Voronoi's, in our DFT code", "by_charge": {"+2": {"nearest_atoms_Å": {"Te": [2.63, 2.63, 2.75, 2.75, 2.76]}, "largest_move_of_a_host_atom_Å": 0.46, "the_cell's_moment_μB": 0, "highest_filled_orbital": {"percent_on_the_guest": 4}, "lowest_empty_orbital": {"eV": 0.8, "percent_on_the_guest": 3}}, "0": {"nearest_atoms_Å": {"As": [2.47, 2.51], "Te": [2.66, 2.67, 2.74, 2.76]}, "largest_move_of_a_host_atom_Å": 0.58, "the_cell's_moment_μB": 0, "highest_filled_orbital": {"eV": -0.02, "percent_on_the_guest": 9}, "lowest_empty_orbital": {"eV": 0.86, "percent_on_the_guest": 2}}}}}, "structure": {"host": {"relaxed_in": "r²SCAN+rVV10", "relaxed_by": "our DFT code", "cell": {"a": 14.613, "b": 4.022, "c": 9.989, "beta": 94.73}, "sites": [["As", "4i", 0.1175, 0, 0.4386], ["As", "4i", 0.2951, 0, 0.8586], ["Te", "4i", 0.1283, 0, 0.9679], ["Te", "4i", 0.2785, 0, 0.3361], ["Te", "4i", 0.4653, 0, 0.7121]], "starting_structure": "a measured one from the Crystallography Open Database"}, "defect_in_r²SCAN+rVV10": {"supercell_vectors_Å": [[-0.856, 0.0, 9.952], [7.307, -10.054, 0.024], [7.307, 10.054, 0.024]], "the_16_nearest_atoms_from_the_guest_by_charge_Å": {"+2": [["As", -0.27, 0.02, 2.35], ["Te", -1.57, -2.1, 0.08], ["Te", -1.59, 2.09, 0.03], ["Te", 2.11, -1.74, -0.39], ["Te", -0.14, 0.01, -2.76], ["Te", 2.1, 1.77, -0.38], ["As", -2.8, 0.05, -2.17], ["As", 3.4, 0.02, 1.19], ["Te", -2.91, 0.01, 3.07], ["Te", 0.77, -1.99, 3.81], ["Te", 0.78, 2.03, 3.81], ["As", -3.96, -1.82, 1.19], ["As", -3.97, 1.83, 1.18], ["As", -0.32, -3.97, 2.36], ["As", -0.29, 4.03, 2.37], ["Te", -0.09, -4.05, -2.88]], "0": [["As", 0.36, -0.08, -2.4], ["As", -1.57, 1.8, 0.69], ["As", -0.88, -2.2, 0.87], ["Te", 1.97, 1.8, -0.13], ["Te", -2.59, -0.14, -0.68], ["Te", 0.44, -0.07, 2.74], ["Te", 1.61, -2.26, 0.0], ["As", 3.01, -0.19, 2.14], ["Te", 2.92, -0.13, -3.03], ["Te", -0.47, -2.18, -3.8], ["Te", -0.42, 1.98, -3.96], ["Te", -2.05, 3.9, -0.92], ["As", 0.73, 4.0, -2.06], ["Te", -1.99, -4.16, -0.73], ["As", 0.62, -4.3, -2.04], ["Te", -3.14, -0.13, 3.72]], "-2, not settled": [["As", -0.7, 0.0, 2.33], ["As", 0.65, 2.12, -1.09], ["As", 0.62, -2.13, -1.11], ["Te", 2.49, -0.03, 0.68], ["Te", -1.96, 2.03, 0.21], ["Te", -1.98, -2.02, 0.14], ["Te", -0.36, 0.0, -2.82], ["Te", 0.49, 1.96, 3.7], ["Te", 0.48, -1.98, 3.7], ["Te", 3.15, 1.93, -2.18], ["Te", 3.16, -1.96, -2.18], ["Te", 1.53, -4.02, 0.66], ["Te", 1.6, 4.01, 0.67], ["As", 2.2, -0.02, -3.81], ["As", -0.88, 4.02, 1.61], ["As", -0.96, -4.02, 1.56]]}}}, "notes": {"on all the methods": ["Charges from +4 to −2 were calculated, in a supercell of 50 atoms whose images lie 10.0 Å apart. There, at one mean-value k-point, away from Γ, VASP relaxed 162 defect structures with PBEsol, and then, with r²SCAN+rVV10, the best at each charge that the defect held. A relaxation stops, often at its first step in the second functional, once it is predicted to gain under 4 meV more in the first or 8 meV in the second (16 after its first step), and that gain is counted. One that runs out of steps may have up to 50 meV left. The size correction (after Kumagai and Oba) uses a static permittivity of 21 to 140 by axis. Of the structures in PBEsol, 84 began from random places, at charges of +4, +3, +2, +1, 0, −1 and −2, and 18 of these came to no usable end. Where PBEsol left other forms near the best there, the lowest few were relaxed in r²SCAN+rVV10 too. Last, 13 in PBEsol began from the best structure of a nearby charge. That stage, with its finds carried to nearby charges, lowered the first supercell's own state by 0.24 eV at +3. Since the first supercell's size can decide between close structures, eleven more of them, at charges of +4, +3, +2, +1, 0, −1 and −2, were relaxed in r²SCAN+rVV10 in a larger one too. No clearly lower state came of that.", "Only its likeliest places and some random ones were calculated, so a lower one may have been missed.", "A guest that takes a host atom's site, and leaves that atom between the others, can count as this defect too, but the search often misses such forms. The values aren't compared with those of the two as separate defects, which may cost less.", "Only the nearest neighbours are listed, so longer bonds may be left out.", "Every value leaves out spin–orbit coupling, which in r²SCAN+rVV10 narrows the host's gap by 0.14 eV (26%).", "The host was relaxed with its symmetry kept. On a coarser k-mesh that both codes took, VASP's gap with the supercell's PAW files differs from our DFT code's in HSE06 by −0.042 eV (−5.5%), and in DD-RSH-CAM by −0.019 eV (−3.1%). The conduction-band bottom is set by our DFT code's gap, so depths below it from VASP's cells would change by as much against VASP's own.", "DD-RSH-CAM's share of exact exchange comes from the electronic permittivity in r²SCAN, and wasn't made self-consistent. Fitted to the screening in the random-phase approximation on r²SCAN's bands, its inverse range is 1.20 Å⁻¹.", "The search can still miss a lower structure. In 91 settled defects of a random sample, twelve further random starting structures at each charge that they held lowered the least energy at some Fermi level by over 0.1 eV in 11, in r²SCAN's first supercell. The median of those falls was 0.4 eV (17% of the gap), and the largest 1.9 eV. Counting unstable charges too, 27 of 424 states fell by over 0.1 eV. This record's values include no such further random structures.", "At a charge of +3, the stage with random starts replaced the search's earlier state, for a gain of under 0.5 eV. That earlier state may not have gone on to any larger supercell or hybrid, where it could be the lower. ", "To scale any error here, 0.1 eV is 13% of this crystal's gap in HSE06. The tests and other runs of ours that the methods' notes cite mostly used earlier builds of the programs."], "on r²SCAN+rVV10": ["Aligned by the mean electrostatic potential, HSE06's valence-band top lies 0.15 eV below r²SCAN+rVV10's, and its conduction-band bottom 0.09 eV above r²SCAN+rVV10's, whose gap is 0.52 eV with the supercell's settings. Unless it is said below, a deep level stays put while those edges move, so its depth changes by that edge's shift.", "With r²SCAN+rVV10, VASP also relaxed the states that are stable or nearly so in a larger supercell, of 100 atoms whose images lie 14.6 Å apart, and corrected them likewise. That changed their energies by +0.60 eV at +4, +0.26 eV at +3, +0.21 eV at +2, +0.35 eV at +1, +0.33 eV at 0, +0.21 eV at −1 and +0.57 eV at −2. In that cell they and the perfect crystal were last relaxed with four k-points in place of one, which by itself changed their energies by up to 0.04 eV, except that a state with a trapped or a widely spread carrier kept one, and takes that change from a state without it. The results include those changes, while the structures and the relaxation that follows a capture are the first cell's. Any other charge takes the change of the nearest one that was repeated. Counting from the valence-band top, the first cell alone gave (+2/0) at 0.33 eV; (0/−2) at 0.59 eV. Not all of that is settled. A still larger cell might move (0/−2) and the formation energy by up to as much again, either way.", "The level (+2/0) takes more than one electron at once (negative U), and there the charge +1 lies 0.14 eV higher.", "At a charge of +4 it or the atoms near it can rearrange, but the best such structure that was found misses being stable by 0.43 eV where it comes nearest: it has 3 As at 2.50 to 2.55 Å and 4 Te at 2.67 to 2.74 Å, and 2 Te atoms have moved 0.9 Å off their sites, and two Te have formed a bond of 2.92 Å.", "From its element at 0 K, whatever else that would form, it costs 1.45 eV less.", "At a charge of +1 the defect can capture an electron from the conduction-band bottom, which frees 0.51 eV. The atoms then move, by 4.3 amu^½ Å in mass-weighted distance, and give 0.15 eV to phonons. Of that relaxation, 0.02 eV is the correction for the cell's size, mostly for the ions' polarisation beyond it. The motion and its forces are only those within the cell. Any error in HSE06's gap passes into these energies. This capture is at the level (+1/0), 0.25 eV above the valence-band top and 0.51 eV below the conduction-band bottom. That isn't among the levels above, since the state at a charge of +1 misses being stable by 0.14 eV where it comes nearest. With the atoms held, the captured electron's level lies near its band as the supercell's own run has that, which needn't be at the edge from which these energies count. So it may be mixed with that band's states, which would weaken the forces, and the phonons' energy, the Huang–Rhys factor and any emission's width aren't settled. This isn't the light of a transition within Ru's own d or f shells, which wasn't calculated. In our tests of an earlier version of this method in GaN, emission peaks were 0.15 to 0.9 eV too low, or 4 to 26% of its gap. In r²SCAN+rVV10 a larger supercell with four k-points makes the relaxation energy 47% lower. If the defect's level is nearly degenerate, those four can hide a real Jahn–Teller distortion, and that cell's value may itself be too low. Neither cell's value is known to be right. This capture's own is the first cell's, so it and the distance, Huang–Rhys factor, barrier and emission that go with it can't be trusted. The zero-phonon line doesn't depend on it.", "At a charge of +4, +2, 0, −1 and −2 at least one starting structure didn't settle, or moved atoms too far out for this cell, and is left out. Where Ru has a partly filled d or f shell, its levels are less sure, since r²SCAN misplaces such a shell. At a charge of +3 the search's last stage found a form 0.3 eV lower in PBEsol. It isn't counted, since it moved atoms too far out for this cell, may have distorted the crystal as a whole, or didn't settle in r²SCAN+rVV10, so such a state isn't ruled out, and the energy and levels at that charge may be off by as much. No sure result came of the search for a distortion that traps an electron at a charge of +4, so a lower state at a charge of +3 may have been missed.", "At a charge of −2, but for the move of the conduction-band bottom to HSE06's, electrons are bound hardly more deeply than in the perfect crystal, if at all, and may lie on the host. So that charge isn't counted. Whether a charge more negative than 0 is stable isn't known, since that turns on an energy that this method can't give.", "These numbers aren't settled, and are only for information. With the Fermi level at the valence-band top, the formation energy came out at 1.51 eV at a charge of +3, 2.92 eV at −1 and 3.58 eV at −2. Counted from the valence-band top, the runs put the level (0/−2) at 0.71 eV.", "The chemical potentials rest on energies at 0 K in r²SCAN+rVV10, by our DFT code, of the elements, the host and any competing phases, each relaxed within its symmetry and searched for lower magnetic states in small cells. Those phases were picked from lists of known and predicted crystals by earlier calculations and learned potentials' estimates, so one may have been missed. Unmeasured cells that seem to be only the host with a little of the guest weren't counted."], "on HSE06": ["Our DFT code then relaxed the perfect cell and seven of the defect's structures in HSE06, on the same lattice but without dispersion forces. The perfect cell's atoms moved by up to 0.03 Å, which gained 0.08 eV, and the defect's structures were given the same moves beforehand. The valence-band top and the gap of 0.73 eV are HSE06's by our DFT code for the crystal's own cell, whose atoms were relaxed likewise, but on a k-mesh and with its symmetry kept. That narrowed the gap by 0.03 eV.", "The study in r²SCAN has these doubts. At a charge of −2, but for the move of the conduction-band bottom to HSE06's, electrons are bound hardly more deeply than in the perfect crystal, if at all, and may lie on the host. So that charge isn't counted. Whether a charge more negative than 0 is stable isn't known, since that turns on an energy that this method can't give. The hybrid started only from its structures, so a level beside a charge of −2 isn't settled here either.", "This hybrid lacks a form that a semilocal search found. At a charge of +3 a lower form was found that couldn't be counted, so its energy and levels aren't settled.", "At each structure's end our DFT code searched for a lower electronic state, with the net spin free. The atoms were held in that search, so it can miss a state that is lower only once they have moved. For the states that count it found none more than 0.03 eV lower.", "With r²SCAN+rVV10, VASP also relaxed the states that are stable or nearly so in a larger supercell, of 100 atoms whose images lie 14.6 Å apart, and corrected them likewise. That changed their energies by +0.60 eV at +4, +0.26 eV at +3, +0.21 eV at +2, +0.35 eV at +1, +0.33 eV at 0, +0.21 eV at −1 and +0.57 eV at −2. In that cell they and the perfect crystal were last relaxed with four k-points in place of one, which by itself changed their energies by up to 0.04 eV, except that a state with a trapped or a widely spread carrier kept one, and takes that change from a state without it. HSE06 wasn't run in that cell, and its energies at those charges are given the same changes. A still larger cell might move a level by up to as much again, either way. Any other charge takes the change of the nearest one that was repeated.", "As the Fermi level rises through the gap, the defect's charge goes from +2 to 0. (+2/0) lies 0.41 eV above the valence-band top and 0.32 eV below the conduction-band bottom. It takes more than one electron at once (negative U), and there the charge +1 lies 0.24 eV higher. No negative state was found to be stable in the gap (though the crossing (0/−2) lies only 0.01 eV inside the conduction band).", "Counting from the valence-band top, the study from r²SCAN+rVV10's energies, in HSE06's gap of 0.76 eV on r²SCAN's structure, has (+2/0) at 0.39 eV; (0/−2) at 0.71 eV. Not all of that study's levels are settled.", "The defect's own relaxation in HSE06 gained 0.10 eV at +4, 0.09 eV at +3, 0.07 eV at +2, 0.04 eV at +1, 0.08 eV at 0, 0.07 eV at −1 and 0.05 eV at −2.", "The following capture's numbers are only for information, and aren't settled, since one of its two states isn't counted as stable. At a charge of +1 the defect can capture an electron from the conduction-band bottom, which frees 0.56 eV. The atoms then move, by 5.4 amu^½ Å in mass-weighted distance, and give 0.22 eV to phonons, so the emission peaks at 0.34 eV. Of that relaxation, 0.03 eV is the correction for the cell's size, mostly for the ions' polarisation beyond it. The motion and its forces are only those within the cell. By the forces that set off that motion, the phonons' mean energy is 15 meV, and so the Huang–Rhys factor is 15. That makes the band 0.13 eV wide at half its height in the cold, and 0.25 eV at 300 K. The two states' parabolas cross 0.13 eV up, which is the classical barrier to capture without light. Any error in HSE06's gap passes into these energies. This capture is at the level (+1/0), 0.17 eV above the valence-band top and 0.56 eV below the conduction-band bottom. That isn't among the levels above, since the state at a charge of +1 misses being stable by 0.24 eV where it comes nearest.", "At a charge of +4, +2, 0, −1 and −2 at least one starting structure didn't settle, or moved atoms too far out for this cell, and is left out. Where Ru has a partly filled d or f shell, its levels are less sure, since its starting structures and spins come from semilocal functionals, and a hybrid too can misplace such a shell. At a charge of +3 the search's last stage found a form 0.3 eV lower in PBEsol. It isn't counted, since it moved atoms too far out for this cell, may have distorted the crystal as a whole, or didn't settle in r²SCAN+rVV10, so such a state isn't ruled out, and the energy and levels at that charge may be off by as much. No sure result came of the search for a distortion that traps an electron at a charge of +4, so a lower state at a charge of +3 may have been missed."], "on DD-RSH-CAM": ["Our DFT code then relaxed the perfect cell and seven of the defect's structures in DD-RSH-CAM, on the same lattice but without dispersion forces. The perfect cell's atoms moved by up to 0.02 Å, which gained 0.01 eV, and the defect's structures were given the same moves beforehand. The valence-band top and the gap of 0.60 eV are DD-RSH-CAM's by our DFT code for the crystal's own cell, whose atoms were relaxed likewise, but on a k-mesh and with its symmetry kept. That hardly changed the gap. DD-RSH-CAM's share of exact exchange falls from 100% at short range to 3% at long range, which is the inverse of the crystal's electronic permittivity, and is half way between at 0.4 Å.", "The study in r²SCAN has these doubts. At a charge of −2, but for the move of the conduction-band bottom to HSE06's, electrons are bound hardly more deeply than in the perfect crystal, if at all, and may lie on the host. So that charge isn't counted. Whether a charge more negative than 0 is stable isn't known, since that turns on an energy that this method can't give. The hybrid started only from its structures, so a level beside a charge of −2 isn't settled here either.", "At each structure's end our DFT code searched for a lower electronic state, with the net spin free. The atoms were held in that search, so it can miss a state that is lower only once they have moved. For the states that count it found none more than 0.03 eV lower.", "With r²SCAN+rVV10, VASP also relaxed the states that are stable or nearly so in a larger supercell, of 100 atoms whose images lie 14.6 Å apart, and corrected them likewise. That changed their energies by +0.60 eV at +4, +0.26 eV at +3, +0.21 eV at +2, +0.35 eV at +1, +0.33 eV at 0, +0.21 eV at −1 and +0.57 eV at −2. In that cell they and the perfect crystal were last relaxed with four k-points in place of one, which by itself changed their energies by up to 0.04 eV, except that a state with a trapped or a widely spread carrier kept one, and takes that change from a state without it. DD-RSH-CAM wasn't run in that cell, and its energies at those charges are given the same changes. A still larger cell might move a level by up to as much again, either way. Any other charge takes the change of the nearest one that was repeated.", "As the Fermi level rises through the gap, the defect's charge goes from +2 to 0. (+2/0) lies 0.34 eV above the valence-band top and 0.26 eV below the conduction-band bottom. It takes more than one electron at once (negative U), and there the charge +1 lies 0.23 eV higher. No negative state was found to be stable in the gap (though the crossing (0/−1) lies only 0.02 eV inside the conduction band).", "Counting from the valence-band top, the study from r²SCAN+rVV10's energies, in HSE06's gap of 0.8 eV, has (+2/0) at 0.39 eV; (0/−2) at 0.71 eV. That puts (+2/0) 0.37 eV and (0/−2) 0.05 eV below HSE06's conduction-band bottom. Not all of that study's levels are settled.", "The defect's own relaxation in DD-RSH-CAM gained 0.04 eV at +4, 0.03 eV at +3, 0.02 eV at +2, 0.02 eV at +1, 0.03 eV at 0, 0.04 eV at −1 and 0.03 eV at −2.", "At a charge of +4, +2, 0, −1 and −2 at least one starting structure didn't settle, or moved atoms too far out for this cell, and is left out. Where Ru has a partly filled d or f shell, its levels are less sure, since its starting structures and spins come from semilocal functionals, and a hybrid too can misplace such a shell. At a charge of +3 the search's last stage found a form 0.3 eV lower in PBEsol. It isn't counted, since it moved atoms too far out for this cell, may have distorted the crystal as a whole, or didn't settle in r²SCAN+rVV10, so such a state isn't ruled out, and the energy and levels at that charge may be off by as much. No sure result came of the search for a distortion that traps an electron at a charge of +4, so a lower state at a charge of +3 may have been missed."]}, "run_times": ["HSE06 single point, with a search for lower states, in our DFT code, 2 runs (50 to 51 atoms): 130 to 330 s each on 8 vCPUs (AMD EPYC).", "HSE06 relaxation, with a search for lower states, in our DFT code, 9 runs (50 to 51 atoms): 278 to 3,044 s each on 8 vCPUs (AMD EPYC, Intel Xeon).", "HSE06 band edges of the host in our DFT code, 2 runs (10 atoms): 65 to 84 s each on 16 vCPUs (Intel Xeon).", "HSE06 relaxation of the host's own cell in our DFT code (10 atoms): 131 s on 8 vCPUs (Intel Xeon).", "DD-RSH-CAM single point, with a search for lower states, in our DFT code (50 atoms): 473 s on 8 vCPUs (Intel Xeon).", "DD-RSH-CAM relaxation, with a search for lower states, in our DFT code, 8 runs (50 to 51 atoms): 727 to 2,415 s each on 8 vCPUs (AMD EPYC, Intel Xeon).", "DD-RSH-CAM band edges of the host in our DFT code, 2 runs (10 atoms): 95 to 161 s each on 16 vCPUs (Intel Xeon).", "DD-RSH-CAM relaxation of the host's own cell in our DFT code (10 atoms): 118 s on 8 vCPUs (Intel Xeon).", "HSE06 single point of a reference in our DFT code (2 atoms): 35 s on 8 vCPUs (AMD EPYC).", "r²SCAN+rVV10 single point, with a search for lower states, in our DFT code, 4 runs (50 to 51 atoms): 79 to 179 s each on 8 vCPUs (AMD EPYC, Intel Xeon).", "r²SCAN+rVV10 single point of a reference in our DFT code (2 atoms): 4 s on 8 vCPUs (AMD EPYC)."]}